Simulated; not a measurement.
{"formula": "Ba2NiGa7", "space_group": "P-4m2", "property": "Bader charges", "method": {"name": "r²SCAN, with Bader's analysis of the density", "program": "our DFT code", "known_error": "In our tests on over 100 crystals, our DFT code's and VASP's mean charges of an element differed by 0.01 e in the median, and by about 0.3 e at most, in perchlorates, where our DFT code's match a calculation with all the electrons."}, "notes": ["Sites are numbered by element in the order of the structure's list, and are given only where an element's atoms differ by 0.05 e or more.", "A Bader charge is not an oxidation state: in a salt it's usually smaller, and in an alloy it also counts how the atoms share the space.", "Our own script averages the atoms' charges, and gives any maximum of the density on a bond between two like atoms of a non-metal or metalloid to those atoms.", "Electrons between the atoms, as in an electride, count as an atom's unless the density has a maximum there."], "values": {"mean_charges_e": {"Ba": 1.2, "Ni": -0.41, "Ga": -0.28}, "charges_of_unlike_sites_e": {"Ga1": -0.19, "Ga2": -0.21, "Ga3": -0.21, "Ga4": -0.41, "Ga5": -0.28}, "mean_basin_volumes_Å3": {"Ba": 25.7, "Ni": 18.2, "Ga": 20.8}}, "structure": {"cell": {"a": 4.471, "c": 10.762}, "sites": [["Ba", "2g", 0, 0.5, 0.2465], ["Ni", "1a", 0, 0, 0], ["Ga", "1b", 0.5, 0.5, 0], ["Ga", "1c", 0.5, 0.5, 0.5], ["Ga", "1d", 0, 0, 0.5], ["Ga", "2g", 0, 0.5, 0.6328], ["Ga", "2g", 0, 0.5, 0.8862]], "relaxed_in": "r²SCAN", "starting_structure": "a calculated one from the Alexandria database"}, "ground_state": {"method": "r²SCAN", "program": "our DFT code", "energy_above_hull_meV_per_atom": 84, "magnetic_order": "none"}, "run_times": {"this_property": ["Our DFT code, r²SCAN single point with Bader charges (10 atoms, 384 k-points): 41 s on 4 vCPUs (AMD EPYC)."]}}